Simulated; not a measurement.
{"formula": "Ta4V2Si3C3", "space_group": "C2/c", "property": "altermagnetism and spin splitting", "method": {"name": "r²SCAN", "program": "dft", "known_error": "Its classing of a given order agreed with a second analysis for all 137 antiferromagnets in our tests, so it is as sure as the calculated order and structure."}, "notes": ["In the calculated order, spins are parallel out to 4.05 Å, and opposed in all of the V–V pairs at 4.15 Å and in half at 5.19 Å. The real crystal's pattern can be another.", "The values leave out spin–orbit coupling."], "caution": "The crystal's structure or ground state is in some doubt; see the notes after the results.", "structure": {"cell": {"a": 9.316, "b": 5.386, "c": 12.659, "beta": 104.18}, "sites": [["Ta", "8f", 0.1166, 0.0838, 0.1004], ["Ta", "8f", 0.2168, 0.0833, 0.3996], ["V", "8f", 0.0552, 0.4164, 0.9148], ["Si", "4e", 0, 0.8687, 0.25], ["Si", "8f", 0.143, 0.4402, 0.2505], ["C", "4c", 0.25, 0.25, 0], ["C", "8f", 0.0829, 0.2515, 0.5]], "relaxed_in": "r²SCAN", "starting_structure": "a calculated one from the Open Quantum Materials Database"}, "values": {"is_altermagnet": false, "largest_spin_moment_within_a_sphere_μB": 0.3}, "ground_state": {"method": "r²SCAN", "program": "dft", "energy_above_hull_meV_per_atom": 89, "magnetic_order": "antiferromagnetic", "kind_of_order_is_decided_in_this_method": false}, "notes_on_the_results": {"notes": ["It isn't an altermagnet, since a translation takes one spin's atoms to the other's, which makes the two spins' bands the same at every k-point. None of the orders that were searched is one.", "The remaining notes are on the crystal's structure and ground state.", "The magnetic order is undecided, since the lowest states are too close to rank with confidence. DFT often gives a metal weak moments that the real one lacks, so this one's may not be real."]}}